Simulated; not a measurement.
{"formula": "LuNbO4", "space_group": "C2/c", "property": "point defect", "of": {"defect": "Ce on Lu's site"}, "method": {"name": "r²SCAN supercell at one k-point, searched from several starting structures in PBEsol, corrected for its size, and set against HSE06's band edges", "program": "VASP 6.6.1, with our DFT code for the band edges and the permittivity, and pydefect 0.10.1 for the correction", "known_error": "Levels of a 4f shell weren't checked against measurement, but in r²SCAN Eu's lay 1.1 and 2.9 eV nearer the valence band, in two crystals, than an empirical model of spectra puts them; formation energies were 0.5 eV off for Schottky and Frenkel pairs, nearly all in halides, and a like calculation of neutral oxygen vacancies was 0.8 eV off."}, "notes": ["Charges from +1 to −1 were calculated, in a supercell of 60 atoms whose images lie 9.7 Å apart. There, at one mean-value k-point, away from Γ, VASP relaxed nine defect structures with PBEsol, and then, with r²SCAN, the best at each charge that the defect held. A relaxation stops, often at its first step in the second functional, once it is predicted to gain under 4 meV more in the first or 8 meV in the second, and that gain is counted. One that runs out of steps may have up to 50 meV left. The size correction (after Kumagai and Oba) uses a static permittivity of 14 to 30 by axis.", "Where Ce has a partly filled d or f shell, its levels are less sure, since r²SCAN misplaces such a shell. Spin–orbit coupling is left out, though it is strong in the f shell of Ce.", "Only the nearest neighbours are listed, so longer bonds may be left out. In such a compound of Nb, HSE06's gap may be too wide as well as too narrow, and the levels' depths err with it. The edges' error also passes into the formation energies of charged states, and of those with a shallow or localised carrier.", "The remaining notes are on the crystal's structure and ground state.", "In a wide-gap oxide of Ti, V, Nb, Ta, Mo or W, the gap in r²SCAN is typically 0 to 15% below the measured edge of absorption, by our tests."], "caution": "Some of these results are doubtful; see the notes after them.", "structure": {"cell": {"a": 7.014, "b": 10.833, "c": 5.054, "beta": 132.17}, "sites": [["Lu", "4e", 0, 0.1282, 0.25], ["Nb", "4e", 0, 0.6097, 0.25], ["O", "8f", 0.1651, 0.2881, 0.6631], ["O", "8f", 0.2499, 0.0324, 0.793]], "relaxed_in": "r²SCAN", "starting_structure": "a calculated one from the Materials Project"}, "values": {"host_band_gap_eV": 5.23, "stable_charges": [1, 0], "further_charges_may_be_stable": true, "transition_levels": [{"charges": "+1/0", "above_valence_band_eV": 3.2, "below_conduction_band_eV": 2.02}], "formation_energy_with_fermi_level_at_valence_band_top_eV": {"+1": -2.81, "0": 0.39}, "formation_energy_with_fermi_level_in_mid_gap_eV": -0.2, "growth_for_these_energies": {"favours_the_defect": "most", "chemical_potentials_from_elements_at_0_K_eV": {"Ce": -2.95, "Lu": -3.18}, "in_equilibrium_with": ["solid CeNbO₄ from the Materials Project"]}, "unpaired_electrons": {"+1": 0, "0": 1}, "capture_of_a_carrier": {"charge_before": 0, "captures": "hole", "zero_phonon_line_eV": 3.2, "relaxation_energy_eV": 0.7, "mean_phonon_energy_meV": 77, "huang_rhys_factor": 9.0, "classical_barrier_to_nonradiative_capture_eV": 2.26, "emission_peak_if_radiative_eV": 2.51, "emission_width_at_300_K_eV": 0.57}}, "ground_state": {"method": "r²SCAN", "program": "our DFT code", "energy_above_hull_meV_per_atom": 0, "magnetic_order": "none"}, "notes_on_the_results": {"notes": ["Aligned by the mean electrostatic potential, HSE06's valence-band top lies 0.73 eV below r²SCAN's, and its conduction-band bottom 0.45 eV above r²SCAN's, whose gap is 4.04 eV with the supercell's settings. Unless it is said below, a deep level stays put while those edges move, so its depth changes by that edge's shift.", "At a charge of +1, it has 8 O at 2.29 to 2.39 Å, where Lu had 8 O at 2.27 to 2.37 Å. At a charge of 0, with one unpaired electron and 86% of the atoms' spin on one Ce, it has 8 O at 2.36 to 2.45 Å, where Lu had 8 O at 2.27 to 2.37 Å.", "At a charge of 0 the defect can capture a hole from the valence-band top, which frees 3.20 eV. The atoms then move, by 1.1 amu^½ Å in mass-weighted distance, and give 0.70 eV to phonons, so the emission peaks at 2.51 eV. Of that relaxation, 0.34 eV is the correction for the cell's size, mostly for the ions' polarisation beyond it. The motion and its forces are only those within the cell. By the forces that set off that motion, the phonons' mean energy is 77 meV, and so the Huang–Rhys factor is 9.0. That makes the band 0.55 eV wide at half its height in the cold, and 0.57 eV at 300 K. The two states' parabolas cross 2.3 eV up, which is the classical barrier to capture without light. Any error in HSE06's gap passes into these energies. Stiff modes rule the phonons' mean energy, so the Huang–Rhys factor is a lower bound. This isn't the light of a transition within Ce's own d or f shells, which wasn't calculated. The hole is taken from its band's edge, though by this method it first traps itself in this crystal, by 0.30 eV, which would lower the zero-phonon line by as much. In our tests in GaN, this method's emission peaks were 0.15 to 0.9 eV too low.", "These further numbers aren't settled. A state at a charge of −1 isn't counted, since a carrier is too loosely held for this method to be trusted on its energy. If it is counted, then by r²SCAN's own states, at +1, 0 and −1, (0/−1) lies 0.10 eV below the conduction-band bottom. A carrier in a wide orbital is counted from its band edge there, and moves with it from r²SCAN to HSE06. The energy of so spread an electron depends on the cell. At its one k-point, the perfect crystal's lowest empty level lies 0.00 eV above the conduction-band bottom.", "O₂ is taken as no richer than at 1000 K and 1 bar, and all else is at 0 K. With the Fermi level less than 2.81 eV above the valence-band top its energy is below zero, so it would form until it had pushed the Fermi level back."]}, "run_times": {"this_property": ["Our DFT code, r²SCAN single point (12 atoms, 75 k-points): 7 s on 4 vCPUs (AMD EPYC).", "Our DFT code, HSE06 single point with band energies (12 atoms, 45 k-points, bands at 6 k-points): 54 s on 16 vCPUs (AMD EPYC).", "Our DFT code, r²SCAN single point with band energies (12 atoms, 128 k-points, bands at 4 k-points): 8 s on 4 vCPUs (AMD EPYC).", "Our DFT code, r²SCAN DFPT Γ-point phonons, permittivity and Born charges with their ground state (12 atoms, 75 k-points, further k-points of its own for the field's response): 22 s on 16 vCPUs (AMD EPYC).", "pydefect, finite-size charge corrections, 11 runs: 2 to 3 s each on 4 vCPUs, summing to 28 s.", "Its runs, timed or not, include those on the perfect crystal, and any on an element, but not those behind its hull of competing phases."]}}